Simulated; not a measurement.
{"formula": "C13H9FN4O4", "space_group": "P-1", "property": "relaxed structure and formation energy", "method": {"name": "r²SCAN+rVV10", "program": "dft", "known_error": "On molecular and organic crystals with hydrogen in our tests, none with a Hubbard U, it put 14 formation energies 0.1 eV per atom below their measured enthalpies, and made volumes 5% too small, on average. Its competing phases and elements may have used any of our builds. Put on one zero, their energies agreed within 0.13 meV per atom in nine of ten, but about one magnetic run in fifty ended in another state."}, "notes": ["The hull is built from a list of measured and predicted phases of these elements, in the same method. Most of those were relaxed by a learned potential and then loosely by DFT, which in a few left the potential's cell as it was.", "The formation energy leaves out zero-point energy, which matters with so much hydrogen, and in our tests those of compounds rich in N–H bonds lay 0.06 to 0.19 eV per atom below their measured enthalpies.", "The cohesive energy is relative to free atoms, and not to free molecules.", "An organic compound can lie far above the hull and still keep, since its bonds change only over high barriers.", "The groups are judged by their atoms' distances, and leave out bonds to metals.", "A label such as C1 counts that element's sites, in the structure's order.", "The formation energy is relative to graphite, H₂ molecules, O₂ molecules, N₂ molecules and F₂ molecules.", "Our list of phases has no other structure of this formula, so none was compared."], "caution": "Some of these results are doubtful; see the notes after them.", "structure": {"cell": {"a": 7.025, "b": 8.008, "c": 11.445, "alpha": 86.27, "beta": 79.35, "gamma": 71.89}, "sites": [["C", "2i", 0.0125, 0.2461, 0.2401], ["C", "2i", 0.0098, 0.6966, 0.155], ["C", "2i", 0.0144, 0.6491, 0.6624], ["C", "2i", 0.033, 0.2088, 0.7377], ["C", "2i", 0.1383, 0.2912, 0.9102], ["C", "2i", 0.1484, 0.7362, 0.8202], ["C", "2i", 0.203, 0.528, 0.6278], ["C", "2i", 0.2341, 0.0922, 0.7055], ["C", "2i", 0.3362, 0.1807, 0.8732], ["C", "2i", 0.3354, 0.614, 0.7835], ["C", "2i", 0.3679, 0.5059, 0.6854], ["C", "2i", 0.3833, 0.0788, 0.7734], ["C", "2i", 0.4373, 0.6244, 0.3537], ["H", "2i", 0.108, 0.3409, 0.3853], ["H", "2i", 0.0854, 0.8367, 0.4042], ["H", "2i", 0.1056, 0.3646, 0.9913], ["H", "2i", 0.1282, 0.8187, 0.8958], ["H", "2i", 0.1588, 0.1511, 0.2103], ["H", "2i", 0.163, 0.6122, 0.127], ["H", "2i", 0.4159, 0.6994, 0.4341], ["H", "2i", 0.4603, 0.6011, 0.8297], ["H", "2i", 0.4655, 1.0089, 0.255], ["O", "2i", 0.1737, 0.0053, 0.5318], ["O", "2i", 0.3366, 0.9257, 0.0888], ["O", "2i", 0.448, 0.286, 0.02], ["O", "2i", 0.4624, 0.8719, 0.5867], ["N", "2i", 0.1153, 0.7665, 0.328], ["N", "2i", 0.2947, 0.9832, 0.6022], ["N", "2i", 0.2973, 0.6475, 0.2905], ["N", "2i", 0.4924, 0.1798, 0.9389], ["F", "2i", 0.2281, 0.4234, 0.5345]], "relaxed_in": "r²SCAN+rVV10", "before_relaxation": {"source": "a measured one from the Crystallography Open Database", "space_group": "P-1", "cell": {"a": 7.096, "b": 8.271, "c": 11.723, "alpha": 88.61, "beta": 80.54, "gamma": 71.37}, "sites": [["C", "2i", 0.0057, 0.2513, 0.2448], ["C", "2i", 0.008, 0.6951, 0.1553], ["C", "2i", 0.0237, 0.6424, 0.6603], ["C", "2i", 0.0325, 0.2096, 0.7394], ["C", "2i", 0.1391, 0.2927, 0.9086], ["C", "2i", 0.149, 0.7348, 0.8162], ["C", "2i", 0.2115, 0.5233, 0.6288], ["C", "2i", 0.2302, 0.0953, 0.708], ["C", "2i", 0.3337, 0.1834, 0.8718], ["C", "2i", 0.3349, 0.614, 0.7827], ["C", "2i", 0.3707, 0.5042, 0.6871], ["C", "2i", 0.3795, 0.0824, 0.7738], ["C", "2i", 0.4339, 0.6258, 0.3495], ["H", "2i", 0.0823, 0.3489, 0.3819], ["H", "2i", 0.0959, 0.8291, 0.3884], ["H", "2i", 0.1091, 0.3588, 0.9784], ["H", "2i", 0.1273, 0.8086, 0.8813], ["H", "2i", 0.1336, 0.1679, 0.2214], ["H", "2i", 0.1408, 0.6213, 0.129], ["H", "2i", 0.4091, 0.6924, 0.4185], ["H", "2i", 0.4405, 0.6052, 0.8253], ["H", "2i", 0.4885, 0.9954, 0.2487], ["O", "2i", 0.1694, 0.0029, 0.5376], ["O", "2i", 0.3418, 0.9241, 0.0898], ["O", "2i", 0.4474, 0.2828, 0.0182], ["O", "2i", 0.4575, 0.8794, 0.588], ["N", "2i", 0.116, 0.768, 0.3245], ["N", "2i", 0.2906, 0.9855, 0.605], ["N", "2i", 0.2979, 0.6478, 0.2868], ["N", "2i", 0.4903, 0.1798, 0.9377], ["F", "2i", 0.2403, 0.4173, 0.5365]]}}, "values": {"formation_energy_eV_per_atom": -0.094, "energy_above_hull_meV_per_atom": 477, "cohesive_energy_eV_per_atom": 5.02, "band_gap_eV": 1.71, "gap_is_direct": true, "least_direct_gap_eV": 1.71, "density_g_per_cm3": 1.68, "volume_Å3_per_atom": 9.7, "magnetic_order": "none", "covalent_groups_of_non_metals_per_formula_unit": {"C13H9FN4O4": 1}, "dimensions_of_bonding": 0, "is_polar": false, "nearest_neighbours_Å": {"H–N": 1.02, "C–H": 1.08, "O–N": 1.23, "C–N": 1.29, "C–F": 1.35, "C–C": 1.36}, "neighbours": {"C1, C2, C3, C5, C6, C10 and C12": "1 H at 1.08 Å and 2 C at 1.36 to 1.42 Å (C–C–C 118 to 121°)", "C4, C8 and C9": "1 N at 1.35 to 1.44 Å and 2 C at 1.38 to 1.43 Å", "C7": "1 F at 1.35 Å and 2 C at 1.38 and 1.39 Å", "C11": "3 C (1 at 1.39, 1 at 1.40 and 1 at 1.45 Å)", "C13": "1 H at 1.09 Å, 1 N at 1.29 Å and 1 C at 1.45 Å (N–C–C 118°)", "H1, H3, H4, H5, H6, H7, H8 and H9": "1 C at 1.08 to 1.09 Å", "H2": "1 N at 1.02 Å, facing 1 O at 1.91 Å (N–H···O 125°)", "O1, O2, O3 and O4": "1 N at 1.23 to 1.24 Å", "N1": "1 H at 1.02 Å, 1 N at 1.35 Å and 1 C at 1.35 Å (N–N–C 118°)", "N2 and N4": "2 O at 1.23 to 1.24 Å (123° apart) and 1 C at 1.44 Å", "N3": "1 C at 1.29 Å and 1 N at 1.35 Å (C–N–N 118°)", "F": "1 C at 1.35 Å"}, "lowest_mixture_of_other_formulas": [{"formula": "C3H3O3N3", "space_group": "C2/c", "share_of_atoms": 0.323, "formation_energy_eV_per_atom": -0.711, "structure_is_from": "the Materials Project"}, {"formula": "C", "share_of_atoms": 0.323}, {"formula": "NH4F", "space_group": "P-43m", "share_of_atoms": 0.194, "formation_energy_eV_per_atom": -0.962, "structure_is_from": "our own calculations"}, {"formula": "NH4HCO3", "space_group": "Pccn", "share_of_atoms": 0.161, "formation_energy_eV_per_atom": -0.965, "structure_is_from": "the Materials Project"}], "energy_above_that_mixture_meV_per_atom": 477}, "measured": ["Measured at 173 K: a = 7.096 Å, b = 8.271 Å, c = 11.723 Å, α = 88.61°, β = 80.54° and γ = 71.37° (Jasinski et al., Acta Crystallographica E, 2011; COD 2230094). The relaxed volume is 6.4% smaller. In the measured cell, the relaxed fractional coordinates put every atom but H within 0.10 Å of its measured place, and every H within 0.22 Å. A measured place of H is often rough, above all where it was found with X-rays, which hardly see H and put it too near the atom that it is bonded to."], "notes_on_the_results": {"notes": ["DFT reaches this structure both by itself and after a learned potential has taken the relaxation's first steps. No distortion of lower symmetry was looked for, except any that an order of spins or orbitals brings, so the crystal may be unstable against one.", "Its volume ends 6% smaller than in the measured structure from which it began. The calculation leaves out thermal and zero-point expansion.", "The strongest bonds, judged by their lengths, form separate C₁₃H₉O₄N₄F groups, and the shortest contact between those is H–H at 2.21 Å. Between atoms other than H it is O–O at 2.70 Å.", "The NH₄F in the mixture lies 11 meV per atom below a measured form, which is in space group P6_3mc (COD 2107259).", "No moments survive from a start with parallel spins.", "The band gap is direct, at the zone-boundary point k = (0.5, 0.5, 0). Here k is in the reciprocal axes of the conventional cell.", "In our tests on crystals of molecules, so narrow a gap in r²SCAN+rVV10 was typically 25 to 40% narrower than HSE06's, which may itself be too narrow."]}, "run_times": {"relaxation_and_ground_state": ["The learned potential PET-MAD, first guess at the structure, which DFT may not use (62 atoms): 58 s on 4 vCPUs (AMD EPYC).", "r²SCAN+rVV10 single point, 2 runs (62 atoms, 18 k-points, spin-polarised): 16 to 39 s each on 16 vCPUs (Intel Xeon).", "r²SCAN+rVV10 relaxation, 5 runs (62 atoms): from 16 s (18 k-points, 2 steps) to 96 s (18 k-points, 16 steps) on 16 vCPUs (Intel Xeon), summing to 4.1 min.", "r²SCAN+rVV10 single point with band energies, 3 runs (62 atoms, 18 k-points): from 23 s (bands at 24 k-points) to 46 s (bands at 95 k-points) on 16 vCPUs (Intel Xeon), summing to 94 s.", "Together these used 1.8 vCPU-hours."]}}